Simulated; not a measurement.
{"formula": "CrFe3", "space_group": "Immm", "property": "orbital make-up of the electronic states", "method": {"name": "r²SCAN, with Löwdin's projections of the states", "program": "our DFT code", "known_error": "In our tests on 61 crystals, our DFT code and VASP agreed within 0.05 eV on a centre and 1 point on a share nine times in ten, but another choice of orbitals often changes a share by 10 to 60% of itself, and typically moves a centre by 0.1 eV, or by 0.3 for an early metal's d and 0.7 for a metal's p."}, "notes": ["Our DFT code projects the states on free atoms' orbitals, made orthogonal by Löwdin's method, and our own script averages over energy, so counts and shares are approximate.", "A shell's centre is the mean energy of the middle 80% of its filled states, over all its element's atoms, and its marks are the means around their 10% and 90% points. Its count includes its share of the bonds, so a formally empty shell has one too.", "Energies are from the Fermi level, and states are counted down to −12 eV, or −17 for Cr 3d. A shell may have gaps between its marks, so its centre is a mean and needn't be a level. Weight in a distant band can pull a mark far out, and the centre too.", "Densities of states are of both spins, and are converged to about 5%, except beside narrow peaks and in dips. Those at the Fermi level are averaged over about 0.1 eV, so beside a steep edge they take in its tail.", "The rest of the states lies in shells that aren't named, such as most elements' outer s, or in no orbital, as between the atoms. Most metals' empty p shells aren't projected on, so their neighbours' counts and shares take in part of that weight.", "The remaining notes are on the crystal's structure and ground state.", "r²SCAN puts the magnetic metals Cr, Fe and Co too low in energy beside many of their compounds, so one that has been made can seem unstable, most of all where that element is among its competing phases.", "r²SCAN can give a metal moments that are too large, or that the real one lacks, and can choose the wrong order."], "structure": {"cell": {"a": 2.917, "b": 4.012, "c": 8.078}, "sites": [["Cr", "2a", 0, 0, 0], ["Fe", "2c", 0.5, 0.5, 0], ["Fe", "4j", 0.5, 0, 0.2526]], "relaxed_in": "r²SCAN", "starting_structure": "a calculated one from the Alexandria database"}, "values": {"filled_shells": {"Cr 3d": {"electrons_per_atom": 5.1, "centre_eV": -2.93, "lower_mark_eV": -4.7, "upper_mark_eV": -0.8}, "Fe 3d": {"electrons_per_atom": 6.7, "centre_eV": -2.96, "lower_mark_eV": -4.9, "upper_mark_eV": -1.2}}, "states_at_the_fermi_level_per_eV_per_atom": 0.73, "mean_states_per_eV_per_atom_in_ranges_from_the_fermi_level": {"−1.5 to 0 eV": 0.81, "−0.3 to 0 eV": 0.58, "0 to 0.3 eV": 0.91, "0 to 1.5 eV": 1.29}, "shares_at_the_fermi_level_percent": {"Fe 3d": 52, "Cr 3d": 36, "the rest": 12}, "states_at_the_fermi_level_per_eV_per_atom_of_its_element": {"Cr 3d": 1.03, "Fe 3d": 0.5}}, "ground_state": {"method": "r²SCAN", "program": "our DFT code", "energy_above_hull_meV_per_atom": 122, "magnetic_order": "ferrimagnetic"}, "notes_on_the_results": {"notes": ["Within 1.5 eV of the Fermi level the density of states, per eV and atom and averaged over about 0.1 eV, is highest (1.73) at +1.15 eV. Within 1.5 eV of the Fermi level it is lowest (0.49) at −0.50 eV."]}, "run_times": {"this_property": ["Our DFT code, r²SCAN single point with density of states (4 atoms, 13×13×13 k-mesh, 24×24×24 k-mesh for the density of states, spin-polarised): 45 s on 16 vCPUs (Intel Xeon)."]}}